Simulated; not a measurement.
{"material": "TaRu on AlGaN₂(0001)", "family": "contacts to nitride semiconductors", "design": {"semiconductor": "AlGaN2", "face": "(0001)", "contact": "TaRu"}, "name": "TaRu on AlGaN₂(0001)", "semiconductor": "AlGaN2", "semiconductor_face": "(0001)", "contact": "TaRu", "contact_structure": "relaxed from COD 1523017", "contact_space_group": "P4/mmm", "spin": "none, so any magnetic order is left out", "terminating_element": null, "segregated_element": null, "method": "Periodic cells of alternating semiconductor and contact, each with two interfaces and its own orientation of the contact, which takes the strain. The learned potential PET-MAD chose each cell's endings and arrangement. Our DFT code then relaxed all but the semiconductor's middle in r²SCAN (PAW, 480 eV). A barrier joins r²SCAN's Fermi level to the bulk's HSE06 band edges through the electrostatic potential in that middle, with spin–orbit coupling in the valence edge. It is the named face's, and the interface energy is the mean of that face's and the opposite one's. The interface energy is against the bulk semiconductor and the strained contact, whose strain energy is the learned potential's, at the chemical potentials given, which are in the middle of any range that is left free, and against the pure element for any added atoms. That with no reservoir has each cell at the potentials that favour it least, of those that the two crystals allow with the difference between the two mixed elements held as given. A relaxation has settled once its forces are under 0.12 eV/Å and the next step promises under 0.03 eV, or once they are under 0.35 eV/Å and two steps have gained under 0.03 eV.", "check_against_measurements": {"summary": "This method failed its comparison with measurements on such contacts. Against published electron barriers of 13 contacts on GaN and AlN, it was 1.16 eV off (root mean square), though studies of n-type and p-type layers differ by more than that among themselves. Within one study, the difference between two contacts was 1.00 eV off, which is worse than the 0.42 eV of predicting none. AlGaN₂, BN, most compounds and interface energies are unchecked. That comparison came before the search was made to favour stoichiometric faces, and a rerun of most of its cases was still worse than predicting none. The calculated gaps of GaN and AlN are 3.15 and 5.61 eV, against a measured 3.43 (Liu et al., MRS Proceedings) and 6.02 (Physical Review B 82, 075208, 2010). So these values are this method's, and aren't known to be a real contact's.", "properties": {}}, "notes": ["across this face the ordered alloy is a stack of pure planes, and each face is tried with only three of its four endings, so which parent compound's layer the contact meets, and a surplus of up to a plane, needn't be a preference", "on this polar face the barrier is rough, as the potential's slope in the semiconductor's middle is followed in a straight line to the face", "every interface is clean and at 0 K; the search lets the outer 3 to 4 Å of each crystal mix, which for a reactive metal can take up most or all of the contact, as that may be only 11 Å thick", "the search is short and can miss the lowest arrangement, and the barriers have no image lowering or band bending", "the k-mesh is shifted to leave out the zone's centre, so states at a band's very edge aren't sampled; a negative barrier means that the Fermi level lies in the band, and its size is rough", "VASP supplied the band edges' small steps from the k-mesh to the true extrema, and the spin–orbit shift", "the two mixed elements' chemical potentials differ as the energies of formation of AlN and GaN do, or as nearly as the contact allows", "in choosing the cells, any more or less N than a stoichiometric face has was priced at whichever end of the semiconductor's range of chemical potentials favours it least", "AlGaN₂ is an ordered crystal, which stands for the alloy with equal parts", "the search could add or remove outer atoms, so the element that meets the contact needn't be the one that usually ends this face"], "caution": "Some of these results are doubtful; see the notes after them.", "electron_barrier_eV": 1.49, "hole_barrier_eV": 2.69, "hse06_band_gap_eV": 4.18, "interface_energy_J_per_m2": 1.03, "interface_energy_with_no_reservoir_J_per_m2": 1.46, "values_are": "means over the cells", "cells_without_a_result": 0, "barrier_standard_error_eV": 0.19, "barrier_standard_error_is": "from the 0.27 eV by which such a contact's cells usually scatter", "chemical_potentials_against_the_elements_eV": {"Al": -2.6, "Ga": -0.65, "N": -0.65, "Ta": -0.35, "Ru": -0.35}, "cells": [{"contact_face": "(110)", "contact_strains_percent": [3.5, -0.7], "area_angstrom2": 60.0, "formula": "Al28Ga35N67Ru28Ta28", "electron_barrier_eV": 1.58, "hole_barrier_eV": 2.61, "interface_energy_J_per_m2": 0.94, "rough_electron_barrier_at_the_opposite_face_eV": 1.17, "k_mesh": [6, 2, 1], "largest_force_eV_per_angstrom": 0.1, "relaxation_settled": true, "thickest_mixed_layer_angstrom": 0.0, "contact_atoms": 56, "contact_atoms_over_3.6_angstrom_from_the_semiconductors": 35, "structure_from_the_learned_potential": {"lattice_angstrom": [[0.0, 5.448, 0.0], [-11.009, -2.724, 0.0], [2.715, 0.727, 38.948]], "species": ["Ta", "Ru", "Ta", "Ta", "Ru", "Ta", "Ru", "Ru", "Ru", "Ru", "Ru", "Ru", "Ta", "Ta", "Ta", "Ta", "N", "N", "N", "N", "N", "N", "N", "Ga", "Ga", "Ga", "Ga", "Ga", "Ga", "Ga", "N", "N", "N", "N", "N", "N", "N", "Al", "Al", "Al", "Al", "Al", "Al", "Al", "N", "N", "N", "N", "N", "N", "N", "Ga", "Ga", "Ga", "Ga", "Ga", "Ga", "Ga", "N", "N", "N", "N", "N", "N", "N", "Al", "Al", "Al", "Al", "Al", "Al", "Al", "N", "N", "N", "N", "N", "N", "N", "Ga", "Ga", "Ga", "Ga", "Ga", "Ga", "Ga", "N", "N", "N", "N", "N", "N", "N", "Al", "Al", "Al", "Al", "Al", "Al", "Al", "N", "N", "N", "N", "N", "N", "N", "Ga", "Ga", "Ga", "Ga", "Ga", "Ga", "Ga", "N", "N", "N", "N", "N", "N", "N", "Al", "Al", "Al", "Al", "Al", "Al", "Al", "N", "N", "N", "N", "N", "N", "N", "Ga", "Ga", "Ga", "Ga", "Ga", "Ga", "Ga", "N", "N", "N", "Ta", "Ta", "Ta", "Ta", "N", "Ru", "Ru", "Ru", "Ru", "Ta", "Ta", "Ru", "Ta", "Ta", "Ru", "Ru", "Ru", "Ru", "Ru", "Ru", "Ru", "Ta", "Ta", "Ta", "Ta", "Ru", "Ru", "Ru", "Ru", "Ta", "Ta", "Ta", "Ta", "Ru", "Ru", "Ru", "Ru", "Ta", "Ta", "Ta", "Ta"], "cartesian_positions_angstrom": [[-2.352, 4.234, -14.772], [-2.012, 1.527, -14.774], [-4.892, 1.59, -14.729], [-7.719, -0.107, -14.656], [-10.443, 0.844, -14.724], [-10.439, -1.866, -14.65], [-7.764, 2.602, -14.683], [-5.228, -1.112, -14.691], [-6.425, 0.821, -12.756], [-9.011, -0.963, -12.728], [-3.849, 2.665, -12.742], [-0.607, -0.044, -12.672], [-1.262, 2.748, -12.476], [-3.222, 0.11, -12.477], [-8.898, 1.798, -12.342], [-6.296, 3.594, -12.251], [-6.288, -0.143, -10.642], [-4.799, 2.761, -10.641], [-9.4, 0.094, -10.634], [-10.966, 2.732, -10.53], [-7.902, 2.686, -10.543], [-1.521, 2.753, -10.451], [-3.166, -0.002, -10.446], [-6.318, 1.706, -9.925], [-3.167, 1.866, -9.921], [-7.917, -0.909, -9.876], [-10.934, -0.903, -9.884], [-1.533, 4.588, -9.844], [-4.72, -0.927, -9.811], [-9.488, 1.82, -9.693], [-6.288, 1.789, -7.961], [-3.157, 1.834, -7.955], [-7.869, -0.917, -7.925], [-10.986, -0.904, -7.922], [-1.566, 4.559, -7.9], [-4.727, -0.916, -7.896], [-9.437, 1.81, -7.824], [-1.572, 2.732, -7.339], [-3.146, 0.015, -7.325], [-4.721, 2.709, -7.321], [-7.839, 2.72, -7.305], [-6.298, -0.008, -7.31], [-0.016, 0.019, -7.274], [-9.433, -0.022, -7.273], [-9.435, -0.005, -5.415], [-6.295, 0.0, -5.44], [-7.853, 2.724, -5.437], [-3.15, 0.005, -5.447], [-4.723, 2.72, -5.447], [-0.003, 0.006, -5.414], [-1.576, 2.724, -5.454], [-11.018, -0.901, -4.741], [-7.86, -0.911, -4.741], [-9.433, 1.819, -4.746], [-4.718, -0.909, -4.756], [-6.287, 1.813, -4.745], [-1.581, 4.539, -4.752], [-3.145, 1.818, -4.754], [-11.009, -0.908, -2.798], [-7.864, -0.908, -2.798], [-9.436, 1.816, -2.798], [-4.718, -0.908, -2.798], [-6.291, 1.816, -2.798], [-1.573, 4.54, -2.798], [-3.145, 1.816, -2.798], [-9.436, 0.0, -2.226], [-6.291, 0.0, -2.226], [-7.864, 2.724, -2.226], [-3.145, 0.0, -2.226], [-4.718, 2.724, -2.226], [0.0, 0.0, -2.226], [-1.573, 2.724, -2.226], [-9.436, 0.0, -0.334], [-6.291, 0.0, -0.334], [-7.864, 2.724, -0.334], [-3.145, 0.0, -0.334], [-4.718, 2.724, -0.334], [0.0, 0.0, -0.334], [-1.573, 2.724, -0.334], [-11.009, -0.908, 0.334], [-7.864, -0.908, 0.334], [-9.436, 1.816, 0.334], [-4.718, -0.908, 0.334], [-6.291, 1.816, 0.334], [-1.573, 4.54, 0.334], [-3.145, 1.816, 0.334], [-11.009, -0.908, 2.3], [-7.864, -0.908, 2.3], [-9.436, 1.816, 2.3], [-4.718, -0.908, 2.3], [-6.291, 1.816, 2.3], [-1.573, 4.54, 2.3], [-3.145, 1.816, 2.3], [-9.436, 0.0, 2.872], [-6.291, 0.0, 2.872], [-7.864, 2.724, 2.872], [-3.145, 0.0, 2.872], [-4.718, 2.724, 2.872], [0.0, 0.0, 2.872], [-1.573, 2.724, 2.872], [-9.439, 0.001, 4.779], [-6.296, -0.004, 4.78], [-7.869, 2.729, 4.768], [-3.141, -0.004, 4.771], [-4.716, 2.723, 4.761], [-0.004, 0.003, 4.775], [-1.569, 2.729, 4.772], [-11.014, -0.907, 5.434], [-7.872, -0.911, 5.428], [-9.439, 1.823, 5.419], [-4.711, -0.915, 5.418], [-6.291, 1.825, 5.403], [-1.57, 4.54, 5.442], [-3.142, 1.816, 5.41], [-6.293, 1.824, 7.363], [-3.145, 1.815, 7.364], [-9.431, 1.828, 7.389], [-4.713, -0.923, 7.394], [-0.003, 1.824, 7.418], [-1.562, 4.54, 7.432], [-7.88, -0.917, 7.444], [-6.278, 0.021, 7.88], [-9.459, 0.039, 7.948], [-4.71, 2.69, 7.953], [-7.857, 2.686, 7.969], [-3.149, 0.021, 7.946], [-1.597, 2.708, 7.975], [-10.987, -2.716, 7.982], [-6.295, 0.035, 9.77], [-4.709, 2.648, 9.845], [-3.184, 0.031, 9.839], [-9.432, 0.081, 9.887], [-1.604, 2.697, 9.886], [-10.973, -2.704, 9.893], [-7.844, 2.693, 9.92], [-7.856, -0.9, 10.152], [-4.753, -0.958, 10.324], [-1.595, 4.547, 10.373], [-11.0, -0.862, 10.481], [-6.249, 1.756, 10.67], [-3.168, 1.798, 10.757], [-9.433, 1.898, 10.786], [-5.22, -1.099, 12.198], [-1.813, 4.678, 12.265], [-10.734, -0.696, 12.444], [-6.208, 2.95, 13.289], [-3.542, 4.395, 13.245], [-1.118, 0.8, 13.289], [-9.178, 0.373, 13.32], [-7.802, -1.184, 13.262], [-6.278, 0.411, 13.181], [-9.537, 2.952, 13.462], [-3.519, 1.792, 13.569], [-0.831, 3.551, 13.701], [-7.75, -1.193, 15.407], [-5.102, 0.655, 15.35], [-7.81, 1.567, 15.522], [-10.662, 2.253, 15.628], [-2.112, 2.454, 15.619], [-4.989, 3.329, 15.66], [-2.486, -0.279, 15.623], [-10.247, -0.444, 15.685], [-3.714, 1.518, 17.758], [-1.071, 3.573, 17.805], [-6.382, -0.245, 17.689], [-8.893, 3.356, 17.754], [-3.658, 4.259, 17.737], [-0.799, 0.854, 17.807], [-6.4, 2.433, 17.645], [-9.219, 0.666, 17.755], [-2.505, -0.327, 19.917], [-10.299, -0.452, 19.906], [-5.063, 3.33, 19.881], [-7.689, 1.532, 19.904], [-2.115, 2.336, 19.899], [-10.596, 2.269, 19.903], [-5.023, 0.647, 19.883], [-7.741, -1.176, 19.894], [-1.089, 3.512, 22.038], [-8.904, 3.398, 22.044], [-3.711, 1.53, 22.037], [-6.339, -0.268, 22.044], [-0.797, 0.789, 22.05], [-9.276, 0.728, 22.079], [-3.637, 4.229, 22.076], [-6.405, 2.427, 22.102]]}, "structure_relaxed_in_r2scan": {"lattice_angstrom": [[0.0, 5.448, 0.0], [-11.009, -2.724, 0.0], [2.709, 0.647, 38.878]], "species": ["Ta", "Ru", "Ta", "Ta", "Ru", "Ta", "Ru", "Ru", "Ru", "Ru", "Ru", "Ru", "Ta", "Ta", "Ta", "Ta", "N", "N", "N", "N", "N", "N", "N", "Ga", "Ga", "Ga", "Ga", "Ga", "Ga", "Ga", "N", "N", "N", "N", "N", "N", "N", "Al", "Al", "Al", "Al", "Al", "Al", "Al", "N", "N", "N", "N", "N", "N", "N", "Ga", "Ga", "Ga", "Ga", "Ga", "Ga", "Ga", "N", "N", "N", "N", "N", "N", "N", "Al", "Al", "Al", "Al", "Al", "Al", "Al", "N", "N", "N", "N", "N", "N", "N", "Ga", "Ga", "Ga", "Ga", "Ga", "Ga", "Ga", "N", "N", "N", "N", "N", "N", "N", "Al", "Al", "Al", "Al", "Al", "Al", "Al", "N", "N", "N", "N", "N", "N", "N", "Ga", "Ga", "Ga", "Ga", "Ga", "Ga", "Ga", "N", "N", "N", "N", "N", "N", "N", "Al", "Al", "Al", "Al", "Al", "Al", "Al", "N", "N", "N", "N", "N", "N", "N", "Ga", "Ga", "Ga", "Ga", "Ga", "Ga", "Ga", "N", "N", "N", "Ta", "Ta", "Ta", "Ta", "N", "Ru", "Ru", "Ru", "Ru", "Ta", "Ta", "Ru", "Ta", "Ta", "Ru", "Ru", "Ru", "Ru", "Ru", "Ru", "Ru", "Ta", "Ta", "Ta", "Ta", "Ru", "Ru", "Ru", "Ru", "Ta", "Ta", "Ta", "Ta", "Ru", "Ru", "Ru", "Ru", "Ta", "Ta", "Ta", "Ta"], "cartesian_positions_angstrom": [[-2.302, 4.299, -14.779], [-2.06, 1.57, -14.803], [-4.908, 1.72, -14.728], [-7.723, -0.006, -14.648], [-10.403, 0.929, -14.69], [-10.44, -1.785, -14.639], [-7.742, 2.721, -14.718], [-5.213, -0.973, -14.646], [-6.476, 1.018, -12.76], [-8.969, -0.957, -12.736], [-3.822, 2.756, -12.736], [-0.676, 0.08, -12.669], [-1.266, 2.688, -12.496], [-3.261, 0.193, -12.534], [-8.926, 1.927, -12.331], [-6.329, 3.682, -12.288], [-6.287, -0.131, -10.644], [-4.802, 2.783, -10.614], [-9.396, 0.069, -10.606], [-10.956, 2.715, -10.524], [-7.927, 2.67, -10.428], [-1.502, 2.756, -10.455], [-3.176, 0.004, -10.482], [-6.313, 1.72, -9.937], [-3.168, 1.877, -9.967], [-7.911, -0.908, -9.871], [-10.925, -0.919, -9.892], [-1.541, 4.594, -9.876], [-4.72, -0.912, -9.814], [-9.494, 1.78, -9.68], [-6.282, 1.788, -7.937], [-3.152, 1.83, -7.951], [-7.865, -0.912, -7.892], [-10.989, -0.912, -7.899], [-1.574, 4.556, -7.897], [-4.725, -0.912, -7.876], [-9.449, 1.799, -7.79], [-1.574, 2.729, -7.357], [-3.146, 0.017, -7.338], [-4.716, 2.708, -7.336], [-7.841, 2.715, -7.322], [-6.295, -0.006, -7.31], [-0.021, 0.01, -7.284], [-9.436, -0.029, -7.271], [-9.435, -0.011, -5.394], [-6.292, -0.003, -5.421], [-7.853, 2.719, -5.427], [-3.147, 0.005, -5.437], [-4.719, 2.719, -5.437], [-0.005, 0.001, -5.402], [-1.576, 2.722, -5.446], [-11.02, -0.906, -4.751], [-7.858, -0.917, -4.75], [-9.433, 1.816, -4.758], [-4.715, -0.911, -4.766], [-6.285, 1.812, -4.756], [-1.581, 4.535, -4.763], [-3.144, 1.816, -4.765], [-11.009, -0.908, -2.798], [-7.864, -0.908, -2.798], [-9.436, 1.816, -2.798], [-4.718, -0.908, -2.798], [-6.291, 1.816, -2.798], [-1.573, 4.54, -2.798], [-3.145, 1.816, -2.798], [-9.436, 0.0, -2.226], [-6.291, 0.0, -2.226], [-7.864, 2.724, -2.226], [-3.145, 0.0, -2.226], [-4.718, 2.724, -2.226], [0.0, 0.0, -2.226], [-1.573, 2.724, -2.226], [-9.436, 0.0, -0.334], [-6.291, 0.0, -0.334], [-7.864, 2.724, -0.334], [-3.145, 0.0, -0.334], [-4.718, 2.724, -0.334], [0.0, 0.0, -0.334], [-1.573, 2.724, -0.334], [-11.009, -0.908, 0.334], [-7.864, -0.908, 0.334], [-9.436, 1.816, 0.334], [-4.718, -0.908, 0.334], [-6.291, 1.816, 0.334], [-1.573, 4.54, 0.334], [-3.145, 1.816, 0.334], [-11.009, -0.908, 2.3], [-7.864, -0.908, 2.3], [-9.436, 1.816, 2.3], [-4.718, -0.908, 2.3], [-6.291, 1.816, 2.3], [-1.573, 4.54, 2.3], [-3.145, 1.816, 2.3], [-9.436, 0.0, 2.872], [-6.291, 0.0, 2.872], [-7.864, 2.724, 2.872], [-3.145, 0.0, 2.872], [-4.718, 2.724, 2.872], [0.0, 0.0, 2.872], [-1.573, 2.724, 2.872], [-9.44, 0.002, 4.77], [-6.297, -0.006, 4.769], [-7.87, 2.728, 4.76], [-3.142, -0.006, 4.762], [-4.719, 2.722, 4.754], [-0.003, 0.005, 4.77], [-1.567, 2.729, 4.765], [-11.012, -0.906, 5.444], [-7.874, -0.912, 5.436], [-9.441, 1.82, 5.429], [-4.714, -0.914, 5.423], [-6.295, 1.821, 5.41], [-1.57, 4.54, 5.447], [-3.142, 1.815, 5.414], [-6.301, 1.82, 7.358], [-3.144, 1.814, 7.354], [-9.436, 1.826, 7.388], [-4.718, -0.92, 7.381], [-0.002, 1.824, 7.414], [-1.568, 4.543, 7.417], [-7.882, -0.915, 7.417], [-6.287, 0.014, 7.902], [-9.452, 0.034, 7.975], [-4.713, 2.688, 7.957], [-7.863, 2.697, 7.986], [-3.154, 0.021, 7.964], [-1.599, 2.71, 7.99], [-10.993, -2.719, 7.999], [-6.302, 0.02, 9.78], [-4.712, 2.642, 9.821], [-3.191, 0.028, 9.842], [-9.422, 0.073, 9.899], [-1.604, 2.702, 9.879], [-10.984, -2.704, 9.895], [-7.858, 2.701, 9.911], [-7.852, -0.905, 10.252], [-4.753, -0.972, 10.339], [-1.603, 4.546, 10.403], [-11.007, -0.863, 10.5], [-6.252, 1.757, 10.661], [-3.181, 1.808, 10.79], [-9.435, 1.895, 10.795], [-5.225, -1.175, 12.196], [-1.808, 4.666, 12.299], [-10.758, -0.722, 12.442], [-6.319, 2.845, 13.238], [-3.542, 4.316, 13.244], [-1.118, 0.785, 13.322], [-9.193, 0.333, 13.368], [-7.833, -1.2, 13.212], [-6.146, 0.284, 13.303], [-9.52, 2.912, 13.451], [-3.492, 1.782, 13.551], [-0.817, 3.569, 13.74], [-7.708, -1.179, 15.4], [-5.007, 0.675, 15.43], [-7.7, 1.564, 15.516], [-10.634, 2.264, 15.671], [-2.095, 2.449, 15.65], [-5.007, 3.38, 15.567], [-2.457, -0.264, 15.595], [-10.26, -0.502, 15.685], [-3.712, 1.563, 17.731], [-1.046, 3.604, 17.768], [-6.342, -0.249, 17.693], [-8.888, 3.34, 17.708], [-3.634, 4.276, 17.726], [-0.794, 0.882, 17.824], [-6.397, 2.461, 17.636], [-9.189, 0.637, 17.708], [-2.504, -0.263, 19.881], [-10.296, -0.472, 19.864], [-5.076, 3.369, 19.862], [-7.66, 1.534, 19.859], [-2.093, 2.42, 19.88], [-10.601, 2.246, 19.876], [-5.014, 0.674, 19.857], [-7.757, -1.178, 19.863], [-1.072, 3.588, 21.999], [-8.892, 3.382, 21.997], [-3.712, 1.565, 21.996], [-6.337, -0.248, 22.002], [-0.782, 0.842, 21.994], [-9.266, 0.706, 22.028], [-3.629, 4.266, 22.044], [-6.404, 2.453, 22.081]]}}, {"contact_face": "(110)", "contact_strains_percent": [6.4, -3.4], "area_angstrom2": 60.0, "formula": "Al28Ga28N62Ru28Ta28", "electron_barrier_eV": 1.41, "hole_barrier_eV": 2.77, "interface_energy_J_per_m2": 1.13, "rough_electron_barrier_at_the_opposite_face_eV": 1.48, "k_mesh": [4, 4, 1], "largest_force_eV_per_angstrom": 0.113, "relaxation_settled": true, "thickest_mixed_layer_angstrom": 0.4, "contact_atoms": 56, "contact_atoms_over_3.6_angstrom_from_the_semiconductors": 30, "structure_from_the_learned_potential": {"lattice_angstrom": [[-1.573, 8.172, 0.0], [-6.291, -5.448, 0.0], [-1.577, -5.671, 36.28]], "species": ["Ru", "Ta", "Ru", "Ta", "Ta", "Ta", "Ru", "Ru", "Ru", "Ru", "N", "Ru", "Ru", "Ta", "Ta", "Ta", "Ta", "N", "N", "N", "N", "N", "N", "N", "Ga", "Ga", "Ga", "Ga", "Ga", "Ga", "Ga", "N", "N", "N", "N", "N", "N", "N", "Al", "Al", "Al", "Al", "Al", "Al", "Al", "N", "N", "N", "N", "N", "N", "N", "Ga", "Ga", "Ga", "Ga", "Ga", "Ga", "Ga", "N", "N", "N", "N", "N", "N", "N", "Al", "Al", "Al", "Al", "Al", "Al", "Al", "N", "N", "N", "N", "N", "N", "N", "Ga", "Ga", "Ga", "Ga", "Ga", "Ga", "Ga", "N", "N", "N", "N", "N", "N", "N", "Al", "Al", "Al", "Al", "Al", "Al", "Al", "N", "N", "N", "N", "N", "N", "N", "Ga", "Ga", "Ga", "Ga", "Ga", "Ga", "Ga", "Al", "Al", "Al", "N", "N", "N", "N", "N", "N", "Al", "Al", "Al", "Al", "N", "N", "N", "N", "N", "Ta", "Ta", "Ta", "Ta", "N", "Ru", "Ru", "Ru", "Ru", "Ta", "Ta", "Ta", "Ru", "Ta", "Ru", "Ru", "Ru", "Ta", "Ta", "Ta", "Ta", "Ru", "Ru", "Ru", "Ru", "Ta", "Ta", "Ta", "Ta", "Ru", "Ru", "Ru", "Ru", "Ta", "Ta", "Ta", "Ta", "Ru", "Ru", "Ru", "Ru"], "cartesian_positions_angstrom": [[-1.537, -0.325, -14.751], [-3.878, 1.338, -14.8], [-5.444, -1.077, -14.745], [-6.57, -3.404, -14.763], [-1.194, 6.064, -14.747], [-3.09, -2.748, -14.669], [-2.308, 3.748, -14.726], [-6.228, 2.99, -14.743], [-1.778, 1.756, -12.756], [-5.997, 0.912, -12.741], [-3.886, 1.332, -12.768], [-4.869, -3.063, -12.693], [-2.918, 5.748, -12.682], [-4.429, 3.277, -12.558], [0.027, -0.03, -12.421], [-3.347, -0.617, -12.532], [-6.958, -1.411, -12.349], [-1.536, 2.784, -10.64], [-6.327, -0.076, -10.626], [-4.669, 2.797, -10.532], [-4.732, -2.727, -10.522], [-3.164, 5.464, -10.513], [-3.186, -0.061, -10.514], [-0.006, 0.002, -10.414], [-6.242, 1.794, -9.915], [-3.118, 1.81, -9.935], [-6.293, -3.594, -9.852], [-1.601, -0.93, -9.824], [-4.736, 4.602, -9.827], [-4.771, -0.939, -9.825], [-1.663, 4.583, -9.775], [-6.272, 1.798, -7.952], [-3.128, 1.815, -7.96], [-6.296, -3.625, -7.904], [-1.576, -0.911, -7.885], [-4.729, -0.909, -7.893], [-1.578, 4.54, -7.871], [-4.721, 4.548, -7.885], [-4.707, 2.719, -7.34], [-7.853, 2.721, -7.336], [-3.146, 0.008, -7.321], [-1.575, 2.711, -7.304], [-4.725, -2.726, -7.295], [-6.287, 0.006, -7.298], [-3.159, 5.454, -7.278], [-4.722, -2.723, -5.422], [-6.293, 0.003, -5.427], [-3.148, 0.006, -5.44], [-4.717, 2.72, -5.453], [0.006, -0.001, -5.449], [-1.578, 2.722, -5.43], [-3.148, 5.449, -5.413], [-6.293, -3.636, -4.753], [-1.573, 4.539, -4.748], [-4.717, -0.905, -4.751], [-6.289, 1.82, -4.755], [-1.571, -0.9, -4.756], [-3.15, 1.817, -4.752], [-4.722, 4.535, -4.752], [-6.291, -3.632, -2.798], [-1.573, 4.54, -2.798], [-4.718, -0.908, -2.798], [-6.291, 1.816, -2.798], [-1.573, -0.908, -2.798], [-3.145, 1.816, -2.798], [-4.718, 4.54, -2.798], [-4.718, -2.724, -2.226], [-6.291, 0.0, -2.226], [-3.145, 0.0, -2.226], [-4.718, 2.724, -2.226], [0.0, 0.0, -2.226], [-1.573, 2.724, -2.226], [-3.145, 5.448, -2.226], [-4.718, -2.724, -0.334], [-6.291, 0.0, -0.334], [-3.145, 0.0, -0.334], [-4.718, 2.724, -0.334], [0.0, 0.0, -0.334], [-1.573, 2.724, -0.334], [-3.145, 5.448, -0.334], [-6.291, -3.632, 0.334], [-1.573, 4.54, 0.334], [-4.718, -0.908, 0.334], [-6.291, 1.816, 0.334], [-1.573, -0.908, 0.334], [-3.145, 1.816, 0.334], [-4.718, 4.54, 0.334], [-6.291, -3.632, 2.3], [-1.573, 4.54, 2.3], [-4.718, -0.908, 2.3], [-6.291, 1.816, 2.3], [-1.573, -0.908, 2.3], [-3.145, 1.816, 2.3], [-4.718, 4.54, 2.3], [-4.718, -2.724, 2.872], [-6.291, 0.0, 2.872], [-3.145, 0.0, 2.872], [-4.718, 2.724, 2.872], [0.0, 0.0, 2.872], [-1.573, 2.724, 2.872], [-3.145, 5.448, 2.872], [-4.716, -2.719, 4.781], [-6.3, -0.005, 4.762], [-3.158, 0.011, 4.768], [-4.718, 2.716, 4.786], [-0.011, 0.012, 4.794], [-1.559, 2.716, 4.799], [-3.139, 5.445, 4.772], [-6.269, -3.624, 5.462], [-1.566, 4.536, 5.419], [-4.728, -0.896, 5.405], [-6.305, 1.802, 5.406], [-1.597, -0.907, 5.392], [-3.137, 1.817, 5.428], [-4.714, 4.541, 5.397], [-3.118, 5.427, 7.92], [-6.294, -0.019, 8.001], [-4.579, -2.652, 7.993], [-4.676, 4.536, 7.376], [-1.652, -0.92, 7.38], [-6.327, 1.784, 7.376], [-4.733, -0.87, 7.373], [-1.562, 4.533, 7.412], [-6.216, -3.62, 7.503], [-3.197, 0.013, 7.97], [-4.764, 2.726, 7.89], [-1.622, 8.139, 7.926], [-1.538, 2.726, 8.01], [-3.134, 1.821, 7.45], [-5.013, 2.77, 9.726], [-1.922, 7.714, 9.718], [-1.506, 2.782, 9.899], [-3.977, -2.102, 9.82], [-3.346, 2.388, 10.841], [-6.532, 1.794, 10.652], [-1.959, -1.533, 10.651], [-5.88, -2.218, 10.68], [-6.244, -0.111, 9.954], [-1.939, 4.669, 10.972], [-4.127, -0.111, 10.934], [-1.124, 0.941, 11.09], [-5.054, 4.396, 11.106], [-5.47, -4.209, 12.816], [-6.24, -0.422, 12.885], [-2.67, 0.285, 13.133], [-1.841, 6.94, 12.961], [-3.504, 4.659, 13.146], [-4.918, 2.058, 12.988], [-1.666, 2.789, 13.159], [-4.123, -1.936, 13.121], [-5.887, -2.315, 15.128], [-6.592, 1.802, 15.121], [-3.169, 2.452, 15.252], [-2.265, -1.598, 15.241], [-4.681, 0.047, 15.196], [-5.46, 4.128, 15.177], [-1.479, 4.932, 15.186], [-0.691, 0.793, 15.171], [-5.46, -4.33, 17.495], [-6.24, -0.263, 17.467], [-2.69, 0.388, 17.09], [-3.49, 4.559, 17.085], [-4.286, -2.0, 17.306], [-5.058, 2.097, 17.318], [-1.175, 2.841, 17.299], [-1.892, 6.945, 17.31], [-6.624, 1.76, 19.622], [-5.856, -2.26, 19.622], [-2.309, -1.61, 19.201], [-3.098, 2.469, 19.175], [-5.092, 4.208, 19.4], [-4.341, 0.11, 19.397], [-1.099, 0.744, 19.402], [-1.856, 4.828, 19.39]]}, "structure_relaxed_in_r2scan": {"lattice_angstrom": [[-1.573, 8.172, 0.0], [-6.291, -5.448, 0.0], [-1.545, -5.688, 36.331]], "species": ["Ru", "Ta", "Ru", "Ta", "Ta", "Ta", "Ru", "Ru", "Ru", "Ru", "N", "Ru", "Ru", "Ta", "Ta", "Ta", "Ta", "N", "N", "N", "N", "N", "N", "N", "Ga", "Ga", "Ga", "Ga", "Ga", "Ga", "Ga", "N", "N", "N", "N", "N", "N", "N", "Al", "Al", "Al", "Al", "Al", "Al", "Al", "N", "N", "N", "N", "N", "N", "N", "Ga", "Ga", "Ga", "Ga", "Ga", "Ga", "Ga", "N", "N", "N", "N", "N", "N", "N", "Al", "Al", "Al", "Al", "Al", "Al", "Al", "N", "N", "N", "N", "N", "N", "N", "Ga", "Ga", "Ga", "Ga", "Ga", "Ga", "Ga", "N", "N", "N", "N", "N", "N", "N", "Al", "Al", "Al", "Al", "Al", "Al", "Al", "N", "N", "N", "N", "N", "N", "N", "Ga", "Ga", "Ga", "Ga", "Ga", "Ga", "Ga", "Al", "Al", "Al", "N", "N", "N", "N", "N", "N", "Al", "Al", "Al", "Al", "N", "N", "N", "N", "N", "Ta", "Ta", "Ta", "Ta", "N", "Ru", "Ru", "Ru", "Ru", "Ta", "Ta", "Ta", "Ru", "Ta", "Ru", "Ru", "Ru", "Ta", "Ta", "Ta", "Ta", "Ru", "Ru", "Ru", "Ru", "Ta", "Ta", "Ta", "Ta", "Ru", "Ru", "Ru", "Ru", "Ta", "Ta", "Ta", "Ta", "Ru", "Ru", "Ru", "Ru"], "cartesian_positions_angstrom": [[-1.585, -0.317, -14.769], [-3.883, 1.359, -14.814], [-5.41, -1.034, -14.763], [-6.553, -3.382, -14.795], [-1.219, 6.081, -14.776], [-3.093, -2.737, -14.746], [-2.343, 3.745, -14.75], [-6.19, 3.021, -14.757], [-1.764, 1.776, -12.76], [-6.003, 0.94, -12.752], [-3.875, 1.364, -12.77], [-4.86, -2.994, -12.659], [-2.952, 5.726, -12.652], [-4.447, 3.302, -12.616], [0.014, -0.02, -12.445], [-3.338, -0.594, -12.604], [-6.97, -1.384, -12.365], [-1.528, 2.776, -10.62], [-6.33, -0.07, -10.613], [-4.67, 2.807, -10.536], [-4.739, -2.742, -10.467], [-3.151, 5.468, -10.465], [-3.192, -0.062, -10.523], [-0.013, 0.003, -10.428], [-6.241, 1.801, -9.942], [-3.125, 1.813, -9.954], [-6.295, -3.605, -9.839], [-1.61, -0.923, -9.84], [-4.73, 4.594, -9.827], [-4.763, -0.944, -9.841], [-1.65, 4.572, -9.778], [-6.27, 1.802, -7.944], [-3.133, 1.813, -7.95], [-6.302, -3.631, -7.873], [-1.576, -0.905, -7.869], [-4.729, -0.907, -7.878], [-1.572, 4.536, -7.857], [-4.72, 4.552, -7.861], [-4.707, 2.723, -7.349], [-7.851, 2.715, -7.34], [-3.147, 0.006, -7.328], [-1.58, 2.71, -7.308], [-4.726, -2.724, -7.304], [-6.285, 0.007, -7.308], [-3.155, 5.457, -7.291], [-4.721, -2.723, -5.414], [-6.292, 0.003, -5.419], [-3.146, 0.005, -5.429], [-4.718, 2.718, -5.444], [0.009, -0.002, -5.438], [-1.578, 2.72, -5.419], [-3.146, 5.45, -5.407], [-6.292, -3.637, -4.761], [-1.572, 4.539, -4.756], [-4.716, -0.906, -4.759], [-6.288, 1.818, -4.76], [-1.569, -0.901, -4.763], [-3.151, 1.816, -4.757], [-4.72, 4.534, -4.762], [-6.291, -3.632, -2.798], [-1.573, 4.54, -2.798], [-4.718, -0.908, -2.798], [-6.291, 1.816, -2.798], [-1.573, -0.908, -2.798], [-3.145, 1.816, -2.798], [-4.718, 4.54, -2.798], [-4.718, -2.724, -2.226], [-6.291, 0.0, -2.226], [-3.145, 0.0, -2.226], [-4.718, 2.724, -2.226], [0.0, 0.0, -2.226], [-1.573, 2.724, -2.226], [-3.145, 5.448, -2.226], [-4.718, -2.724, -0.334], [-6.291, 0.0, -0.334], [-3.145, 0.0, -0.334], [-4.718, 2.724, -0.334], [0.0, 0.0, -0.334], [-1.573, 2.724, -0.334], [-3.145, 5.448, -0.334], [-6.291, -3.632, 0.334], [-1.573, 4.54, 0.334], [-4.718, -0.908, 0.334], [-6.291, 1.816, 0.334], [-1.573, -0.908, 0.334], [-3.145, 1.816, 0.334], [-4.718, 4.54, 0.334], [-6.291, -3.632, 2.3], [-1.573, 4.54, 2.3], [-4.718, -0.908, 2.3], [-6.291, 1.816, 2.3], [-1.573, -0.908, 2.3], [-3.145, 1.816, 2.3], [-4.718, 4.54, 2.3], [-4.718, -2.724, 2.872], [-6.291, 0.0, 2.872], [-3.145, 0.0, 2.872], [-4.718, 2.724, 2.872], [0.0, 0.0, 2.872], [-1.573, 2.724, 2.872], [-3.145, 5.448, 2.872], [-4.714, -2.721, 4.77], [-6.297, -0.007, 4.751], [-3.157, 0.012, 4.754], [-4.719, 2.716, 4.772], [-0.013, 0.007, 4.781], [-1.558, 2.714, 4.782], [-3.136, 5.448, 4.756], [-6.267, -3.627, 5.467], [-1.569, 4.536, 5.427], [-4.722, -0.895, 5.418], [-6.306, 1.8, 5.41], [-1.606, -0.911, 5.42], [-3.137, 1.814, 5.44], [-4.706, 4.543, 5.407], [-3.107, 5.414, 7.995], [-6.293, -0.028, 7.982], [-4.567, -2.65, 7.99], [-4.676, 4.538, 7.352], [-1.66, -0.917, 7.37], [-6.329, 1.787, 7.364], [-4.724, -0.874, 7.36], [-1.555, 4.52, 7.383], [-6.207, -3.632, 7.484], [-3.204, 0.034, 8.051], [-4.766, 2.735, 7.883], [-1.635, 8.128, 7.925], [-1.531, 2.72, 7.992], [-3.137, 1.835, 7.424], [-5.013, 2.781, 9.719], [-1.925, 7.72, 9.724], [-1.481, 2.752, 9.88], [-3.992, -2.169, 9.835], [-3.35, 2.368, 10.793], [-6.527, 1.757, 10.623], [-1.939, -1.544, 10.616], [-5.877, -2.212, 10.725], [-6.26, -0.143, 9.905], [-1.896, 4.656, 10.913], [-4.122, -0.149, 10.88], [-1.038, 0.958, 11.136], [-5.145, 4.349, 11.155], [-5.437, -4.268, 12.878], [-6.242, -0.374, 12.931], [-2.676, 0.319, 13.106], [-1.888, 6.928, 12.926], [-3.483, 4.638, 13.098], [-4.903, 2.053, 12.956], [-1.582, 2.808, 13.114], [-4.127, -1.915, 13.08], [-5.864, -2.314, 15.133], [-6.601, 1.81, 15.135], [-3.172, 2.448, 15.223], [-2.243, -1.597, 15.237], [-4.644, 0.081, 15.163], [-5.39, 4.131, 15.141], [-1.515, 4.937, 15.16], [-0.726, 0.781, 15.151], [-5.435, -4.327, 17.447], [-6.213, -0.26, 17.406], [-2.676, 0.395, 17.13], [-3.455, 4.562, 17.137], [-4.211, -1.986, 17.282], [-4.991, 2.111, 17.309], [-1.194, 2.835, 17.281], [-1.914, 6.938, 17.316], [-6.604, 1.79, 19.581], [-5.823, -2.284, 19.583], [-2.284, -1.604, 19.252], [-3.074, 2.468, 19.223], [-5.112, 4.196, 19.427], [-4.386, 0.091, 19.422], [-1.025, 0.766, 19.429], [-1.761, 4.846, 19.423]]}}], "notes_on_the_results": {"notes": ["in cell 2 the two interfaces together hold much more N than the semiconductor's formula gives, as the search could add and remove atoms; a real contact with less N to draw on could have another barrier", "the search could add or remove atoms at the chemical potentials given, as if from a reservoir, and the interface energy includes what that gained; had the two crystals been their only source, with pure elements left over or the alloy's proportions shifted, the same cells would give 1.46 J/m², or less if those elements reacted in turn", "the learned potential has this contact's own cell up to 4% from r²SCAN's, so its choice of cells, and the strain energy that the interface energy rests on, are less sure"]}, "run_times": ["structure search with the learned potential PET-MAD, 3 runs (174 to 196 atoms): 881 to 1,111 s each on 16 vCPUs (AMD EPYC).", "r²SCAN relaxation in our DFT code, 2 runs (174 to 186 atoms): 485 to 562 s each on 16 vCPUs (AMD EPYC, Intel Xeon).", "r²SCAN single point in our DFT code (186 atoms): 769 s on 16 vCPUs (AMD EPYC).", "r²SCAN single point in our DFT code (174 atoms): 256 s on 16 vCPUs (AMD EPYC)."]}